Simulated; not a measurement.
{"formula": "Sr3Mg7Ga4", "space_group": "C2/m", "property": "orbital make-up of the electronic states", "method": {"name": "r²SCAN, with Löwdin's projections of the states", "program": "our DFT code", "known_error": "In our tests on 61 crystals, our DFT code and VASP agreed within 0.05 eV on a centre and 1 point on a share nine times in ten, but another choice of orbitals often changes a share by 10 to 60% of itself, and typically moves a centre by 0.1 eV, or by 0.3 for an early metal's d and 0.7 for a metal's p."}, "notes": ["Our DFT code projects the states on free atoms' orbitals, made orthogonal by Löwdin's method, and our own script averages over energy, so counts and shares are approximate.", "A shell's centre is the mean energy of the middle 80% of its filled states, over all its element's atoms, and its marks are the means around their 10% and 90% points. Its count includes its share of the bonds, so a formally empty shell has one too.", "Energies are from the Fermi level, and states are counted down to −17 eV. A shell may have gaps between its marks, so its centre is a mean and needn't be a level. Weight in a distant band can pull a mark far out, and the centre too.", "Densities of states are of both spins, and are converged to about 5%, except beside narrow peaks and in dips. Those at the Fermi level are averaged over about 0.1 eV, so beside a steep edge they take in its tail.", "The rest of the states lies in shells that aren't named, such as most elements' outer s, or in no orbital, as between the atoms. Most metals' empty p shells aren't projected on, so their neighbours' counts and shares take in part of that weight.", "The empty d shell of Sr is projected on for the shares, and not for the counts.", "The d shell of Sr is wide enough to take in part of the neighbours' states, so its weight at the Fermi level can be too high."], "values": {"filled_shells": {"Ga 4s": {"electrons_per_atom": 1.7, "centre_eV": -6.01, "lower_mark_eV": -7.2, "upper_mark_eV": -2.5}, "Ga 4p": {"electrons_per_atom": 3.7, "centre_eV": -1.59, "lower_mark_eV": -3.5, "upper_mark_eV": -0.3}}, "states_at_the_fermi_level_per_eV_per_atom": 0.45, "mean_states_per_eV_per_atom_in_ranges_from_the_fermi_level": {"−1.5 to 0 eV": 0.54, "−0.3 to 0 eV": 0.47, "0 to 0.3 eV": 0.44, "0 to 1.5 eV": 0.35}, "shares_at_the_fermi_level_percent": {"Ga 4p": 47, "Sr 4d": 30, "Ga 4s": 1, "the rest": 22}, "states_at_the_fermi_level_per_eV_per_atom_of_its_element": {"Sr 4d": 0.63, "Ga 4s": 0.023, "Ga 4p": 0.74}}, "structure": {"cell": {"a": 17.438, "b": 4.641, "c": 10.755, "beta": 126.08}, "sites": [["Sr", "2a", 0, 0, 0], ["Sr", "4i", 0.304, 0, 0.2951], ["Mg", "2c", 0, 0, 0.5], ["Mg", "4i", 0.1639, 0, 0.4222], ["Mg", "4i", 0.3218, 0, 0.9841], ["Mg", "4i", 0.4923, 0, 0.7079], ["Ga", "4i", 0.1156, 0, 0.8299], ["Ga", "4i", 0.3378, 0, 0.7283]], "relaxed_in": "r²SCAN", "starting_structure": "a calculated one from the Alexandria database"}, "ground_state": {"method": "r²SCAN", "program": "our DFT code", "energy_above_hull_meV_per_atom": 18, "magnetic_order": "none"}, "notes_on_the_results": {"notes": ["Within 1.5 eV of the Fermi level the density of states, per eV and atom and averaged over about 0.1 eV, is highest (0.72) at −0.55 eV. It stays above half of that from −1.68 to +0.78 eV, which reaches beyond those 1.5 eV. Within 1.5 eV of the Fermi level it is lowest (0.28) at +1.35 eV."]}, "run_times": {"this_property": ["Our DFT code, r²SCAN single point with density of states, 2 runs (14 atoms, 8×8×8 k-mesh, 16×16×16 k-mesh for the density of states): 5.5 to 14 min each on 16 vCPUs (AMD EPYC).", "Of these, the runs added for the analysis of the shells (methods run: r²SCAN) used 88 vCPU-minutes.", "Of these, the runs added for the analysis of the Fermi level (methods run: r²SCAN) used 3.6 vCPU-hours.", "A calculation may also rest on runs that weren't added for it."]}}